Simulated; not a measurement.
{"formula": "SrRh3Cu2", "space_group": "P6/mmm", "property": "altermagnetism and spin splitting", "method": {"name": "r²SCAN", "program": "dft", "known_error": "Its classing of a given order agreed with a second analysis for all 137 antiferromagnets in our tests, so it is as sure as the calculated order and structure."}, "notes": ["The remaining notes are on the crystal's structure and ground state.", "r²SCAN can give a metal moments that are too large, or that the real one lacks, and can choose the wrong order."], "caution": "The crystal's structure or ground state is in some doubt; see the notes after the results.", "values": {"is_altermagnet": false, "largest_spin_moment_within_a_sphere_μB": 0.49}, "structure": {"cell": {"a": 5.31, "c": 4.093}, "sites": [["Sr", "1a", 0, 0, 0], ["Rh", "3g", 0.5, 0, 0.5], ["Cu", "2c", "1/3", "2/3", 0]], "relaxed_in": "r²SCAN", "starting_structure": "a calculated one from the Alexandria database"}, "ground_state": {"method": "r²SCAN", "program": "dft", "energy_above_hull_meV_per_atom": 31, "magnetic_order": "antiferromagnetic"}, "notes_on_the_results": {"notes": ["In the calculated order, spins are parallel out to 2.65 Å, and opposed in all of the Rh–Rh pairs at 4.09 Å and in none at 4.60 Å. The real crystal's pattern can be another.", "It isn't an altermagnet, since a translation takes one spin's atoms to the other's, which makes the two spins' bands the same at every k-point. None of the orders that were searched is one.", "The remaining notes are on the crystal's structure and ground state.", "The ground state leaves out spin–orbit coupling, which is strong on Rh, and can change or remove the moments, and with them the order and any gap."]}}